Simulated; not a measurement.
{"formula": "Au3InSb", "space_group": "Cmcm", "property": "Mössbauer parameters", "of": {"nucleus": "121Sb"}, "method": {"name": "r²SCAN", "program": "dft", "known_error": "In our tests its isomer shifts missed 16 measured ones by 0.5 mm/s on average, and its quadrupole couplings missed 83 measured ones of various elements, three of them Sb's, by 10% in the median."}, "notes": ["The parameters are for atoms at rest. Velocities are for the γ ray of 37.13 keV. The coupling is eQVzz, for the ground level's tabulated quadrupole moment Q of −543 mb (Stone, IAEA, INDC(NDS)-0833, 2021).", "The isomer shift is against InSb, from the density at the nucleus by a straight line that is fitted to the measured shifts of 16 sites. In our tests that line put InSb itself at +0.47 mm/s, and not at zero. How well it ranks similar crystals hasn't been tested.", "Spin–orbit coupling is left out, which can move the gradients at and beside Au, In and Sb. In our tests it moved some heavy elements' by next to nothing, and Bi's in Bi₂Se₃ by over half.", "Where the asymmetry is near 1, the signs and Vzz's axis say little."], "structure": {"cell": {"a": 4.26, "b": 15.475, "c": 7.203}, "sites": [["Au", "4c", 0, 0.0467, 0.25], ["Au", "8f", 0, 0.3478, 0.5607], ["In", "4c", 0, 0.2378, 0.25], ["Sb", "4c", 0, 0.4422, 0.25]], "relaxed_in": "r²SCAN", "starting_structure": "a calculated one from the Alexandria database"}, "values": {"sites": {"Sb": {"isomer_shift_mm_per_s": -0.84, "quadrupole_coupling_mm_per_s": -5.24, "Vzz_1e21_V_per_m2": 12.0, "asymmetry": 0.82, "Vzz_axis": "along b"}}}, "ground_state": {"method": "r²SCAN", "program": "dft", "energy_above_hull_meV_per_atom": 40, "magnetic_order": "none"}, "notes_on_the_results": {"notes": ["By Löwdin's projections, Sb's valence shell holds 1.76 s and 3.48 p electrons, of which the p orbital along the axis of Vzz holds 1.08 electrons, and the two across it 1.20 each on average. These counts move charge from anions to cations, so they compare only between sites with like neighbours, and to about 0.03 electron. In our tests an imbalance of under 0.2 electron followed the gradient poorly. In a few test crystals an s electron was worth about −19 mm/s of shift, and a p electron +1."]}, "run_times": {"this_property": ["r²SCAN single point with electric field gradients, 2 runs (10 atoms): 23 s (900 k-points) and 36 s (1,728 k-points) on 16 vCPUs (Intel Xeon).", "r²SCAN single point (10 atoms, 384 k-points): 79 s on 4 vCPUs (Intel Xeon).", "Together these used 21 vCPU-minutes."]}}